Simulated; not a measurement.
{"material": "amorphous SiO₂/largely crystalline HfO₂ with an oxide layer of 75% Ge and 25% Pm", "family": "dipole layers between amorphous silica and largely crystalline hafnia", "design": {"dopant": "Ge", "codopant": "Pm", "share": 25}, "added_cations_1e14_per_cm2": {"Ge": 5.44, "Pm": 1.81}, "method": "Learned potentials made this structure. NEP89 quenched the two films, and PET-MAD relaxed them, and then, with every mass set to 25 u, melted the middle of the stack at 5000 K, held it at 3200 K for 4.5 ps, cooled it to 1400 K in 9 ps and then to 100 K, and relaxed it. r²SCAN in our DFT code at 500 eV (PAW, Γ point, dipole correction) then relaxed it for up to 12 steps, towards 0.12 eV/Å. Atoms tagged 0 stayed where the potentials put them, and those tagged 2 moved as one body. The undoped stacks' and crystalline oxides' values were calculated beforehand in our DFT code, with the same PAW files. A threshold shift is the vacuum step of a blank, which is the same stack with a layer of HfO₂, less this stack's. The learned potential is poor for open 4f shells, so it melted La in place of Pm, and only the DFT relaxation tells the two apart. There Pm is trivalent, with its 4f electrons held in the core, so their levels are left out of the gap.", "check_against_measurements": "This method missed its check: for six elements, differences between mean shifts were 0.32 V off, where 0.25 was allowed and predicting no change gives 0.44. That supports a large change's direction, and not its size. The other quantities are unchecked. No measured shift was compared for Ge. No measured shift was compared for Pm.", "limits": "There is no silicon channel, gate metal or fixed charge, and the layer was put at the interface by hand. The potentials have no explicit long-range electrostatics. PET-MAD's energies favour large dipoles more than r²SCAN's do, so it probably exaggerates differences between layers. The slab's free faces can set its gap. The melt's height is fixed by an assumed volume for each oxide, which the added thickness mostly repeats.", "note": "This is one small glass. Its step scatters from glass to glass by 0.6 to 1.2 V, depending on the layer, so only the mean of many is a prediction. A state's shares are as our DFT code divides it among the atoms, and another division would give other shares.", "caution": "Some of these results are doubtful; see the notes after them.", "zero_of_the_shifts": "The blank only adds HfO₂ to HfO₂, which should shift nothing, yet its vacuum step lies 0.26 ± 0.05 V from that of the stack with no layer, for an unknown cause. So the zero of these shifts is unsure by about that much, and those from the blank were mostly more negative than the measured ones. This layer's mean shift is negative from the blank and positive from the stack with no layer, so the calculation doesn't show which way it moves a threshold.", "threshold_shift_of_all_cells_V": {"mean": -0.128, "standard_error": 0.075, "cells": 126, "mean_from_the_stack_with_no_layer": 0.147}, "r2SCAN": {"vacuum_step_hafnia_less_silica_eV": -1.354, "slab_gap_eV": 4.229, "highest_filled_state_shares": {"O": 0.95, "Si": 0.03, "Hf": 0.0, "Ge": 0.01, "Pm": 0.01}, "lowest_empty_state_shares": {"O": 0.44, "Si": 0.01, "Hf": 0.48, "Ge": 0.06, "Pm": 0.01}, "threshold_shift_V": -0.19, "largest_force_left_eV_per_angstrom": 0.093, "dopants": {"Ge": {"effective_coordination_number": 4.28, "oxygen_bond_angstrom": 1.784, "share_of_its_oxygens_on_Si": 0.39, "share_of_its_oxygens_on_Hf": 0.52}, "Pm": {"effective_coordination_number": 4.49, "oxygen_bond_angstrom": 2.32, "share_of_its_oxygens_on_Si": 0.45, "share_of_its_oxygens_on_Hf": 0.36}}, "Si_O_Si_bridges": 42, "oxygens_on_one_Si": 12, "O_O_bonds": 0}, "structure_from_the_learned_potentials": {"cell_angstrom": [10.5, 10.5, 29.0], "elements": "O Si Si Si O O O Si O O O O O O O Si O O Si Si O O Si O O Si O O Si O Si O Si O Si O O O Si O O O O O Si Si O O O Si O O O O Si O O Si O O O O O Si O Si O Si Si Si O O O O O Hf O Hf O O Hf Hf Hf Hf Hf O O O Hf O O O O Hf O Hf O O O O O O O O O O O O O Hf O Hf Hf O Hf Hf O O O O Hf Hf O O O Hf O O Hf O Hf Hf Hf O O O Hf O O O O Hf O O O Ge Ge O O O O O O O O O Ge Ge Ge O O O Pm Ge O Pm O", "tags": "11101010011010101100010010001110100001111110111101101010100001010011101011112111111121212122222122121222122212212221111121112221112222112212212111111111111111111111111", "positions_angstrom": [[0.524, 6.959, 13.588], [6.295, 8.664, 10.26], [1.444, 6.785, 12.214], [6.634, 8.382, 7.339], [5.327, 2.764, 13.654], [3.826, 2.789, 8.654], [4.768, 8.999, 10.684], [9.465, 2.589, 8.107], [0.504, 2.255, 7.643], [8.206, 9.983, 16.492], [0.703, 7.271, 10.831], [0.215, 10.23, 7.6], [7.33, 9.511, 11.177], [9.564, 5.928, 5.919], [4.36, 5.399, 10.518], [0.152, 10.073, 5.965], [0.282, 2.879, 11.511], [6.743, 4.852, 11.394], [8.408, 1.641, 5.67], [4.251, 2.934, 7.114], [5.741, 6.997, 7.341], [2.674, 9.945, 12.29], [5.97, 5.375, 7.262], [7.142, 5.053, 6.198], [6.425, 7.04, 10.268], [5.689, 0.572, 5.932], [8.088, 7.968, 6.796], [10.138, 7.206, 8.23], [10.275, 1.582, 10.69], [1.586, 5.111, 12.196], [5.869, 5.458, 10.108], [8.391, 1.663, 7.305], [3.872, 2.399, 10.194], [6.766, 9.087, 8.781], [2.854, 0.858, 5.978], [1.548, 0.157, 5.306], [4.211, 0.313, 5.262], [1.003, 0.92, 9.831], [10.377, 6.424, 9.681], [4.908, 8.212, 16.914], [5.265, 2.606, 11.046], [7.355, 1.397, 12.435], [2.69, 3.266, 10.871], [4.683, 4.481, 6.815], [9.779, 6.019, 14.093], [2.535, 10.31, 13.887], [7.151, 7.235, 12.773], [9.204, 2.205, 9.645], [3.076, 2.492, 6.053], [5.787, 1.822, 12.392], [0.649, 4.936, 9.751], [6.43, 4.784, 8.698], [8.863, 6.293, 10.233], [9.149, 4.119, 7.71], [7.703, 8.162, 13.983], [2.651, 0.53, 7.588], [2.925, 7.245, 12.442], [9.586, 7.378, 6.696], [9.504, 0.503, 5.271], [8.792, 3.213, 5.271], [6.974, 1.133, 5.081], [3.637, 0.804, 10.274], [6.045, 9.573, 6.426], [3.99, 10.219, 11.413], [5.433, 1.809, 6.969], [8.686, 4.574, 6.216], [8.424, 9.539, 13.474], [8.15, 10.494, 12.163], [1.281, 4.052, 11.002], [1.196, 0.878, 8.222], [9.591, 0.45, 11.6], [10.424, 8.464, 5.799], [8.339, 2.774, 20.373], [1.247, 5.25, 16.789], [1.492, 2.686, 20.214], [8.454, 6.467, 18.681], [10.17, 1.298, 22.104], [3.196, 4.142, 19.828], [5.296, 7.849, 20.19], [8.473, 5.234, 20.191], [4.868, 1.392, 18.392], [10.056, 3.84, 19.834], [10.197, 9.243, 19.68], [6.71, 9.356, 19.805], [6.67, 5.077, 23.492], [3.47, 5.378, 17.898], [4.921, 9.029, 23.857], [4.86, 2.677, 20.141], [4.922, 7.661, 22.386], [2.012, 7.873, 16.482], [3.166, 3.826, 21.906], [6.67, 6.545, 22.098], [10.173, 3.826, 21.909], [10.17, 5.075, 23.495], [3.168, 1.297, 22.101], [8.375, 1.2, 17.768], [4.917, 3.78, 23.857], [1.423, 9.026, 23.858], [6.254, 10.385, 17.908], [10.169, 6.545, 22.102], [4.938, 10.447, 20.0], [1.422, 3.779, 23.869], [1.419, 0.968, 23.919], [8.42, 0.972, 23.918], [1.338, 10.492, 20.077], [8.416, 6.224, 23.916], [6.677, 3.824, 21.909], [4.921, 0.97, 23.911], [4.896, 5.215, 20.034], [4.92, 2.411, 22.385], [6.677, 9.074, 21.903], [1.376, 1.408, 18.534], [1.419, 7.66, 22.383], [1.419, 6.222, 23.916], [8.421, 7.662, 22.384], [1.591, 6.727, 18.281], [9.929, 4.798, 15.082], [8.975, 2.499, 16.353], [9.997, 2.2, 18.672], [1.274, 7.937, 20.179], [10.17, 10.322, 23.489], [3.104, 9.436, 19.832], [0.091, 10.372, 17.868], [7.025, 7.965, 18.098], [3.172, 6.546, 22.102], [6.672, 10.326, 23.488], [10.172, 9.075, 21.902], [8.438, 10.429, 19.52], [6.699, 3.917, 19.785], [8.455, 7.934, 20.217], [1.419, 2.413, 22.393], [8.422, 2.415, 22.39], [3.169, 10.322, 23.488], [8.425, 3.78, 23.867], [3.172, 2.888, 18.144], [1.377, 5.152, 19.613], [3.169, 5.075, 23.493], [6.674, 1.297, 22.098], [4.904, 1.551, 16.332], [4.922, 6.222, 23.919], [8.423, 9.029, 23.859], [5.061, 6.685, 18.559], [3.169, 9.074, 21.901], [3.251, 7.741, 18.788], [1.168, 2.805, 16.703], [4.193, 2.235, 14.951], [6.6, 9.091, 16.69], [2.949, 1.382, 14.098], [4.096, 6.528, 14.869], [8.838, 7.236, 14.777], [3.097, 0.264, 18.24], [1.03, 10.107, 14.347], [9.53, 4.768, 17.954], [6.752, 2.399, 18.353], [9.113, 5.36, 12.786], [6.714, 5.421, 18.274], [3.602, 7.956, 15.676], [7.963, 6.054, 11.694], [10.146, 3.82, 16.528], [5.049, 0.386, 12.46], [3.603, 9.433, 14.748], [6.529, 8.509, 15.008], [10.443, 9.063, 15.894], [2.573, 4.085, 16.802], [10.158, 7.618, 18.139], [4.154, 5.423, 12.918], [3.484, 3.831, 15.311]]}, "structure_after_r2SCAN": {"cell_angstrom": [10.5, 10.5, 29.0], "elements": "O Si Si Si O O O Si O O O O O O O Si O O Si Si O O Si O O Si O O Si O Si O Si O Si O O O Si O O O O O Si Si O O O Si O O O O Si O O Si O O O O O Si O Si O Si Si Si O O O O O Hf O Hf O O Hf Hf Hf Hf Hf O O O Hf O O O O Hf O Hf O O O O O O O O O O O O O Hf O Hf Hf O Hf Hf O O O O Hf Hf O O O Hf O O Hf O Hf Hf Hf O O O Hf O O O O Hf O O O Ge Ge O O O O O O O O O Ge Ge Ge O O O Pm Ge O Pm O", "tags": "11101010011010101100010010001110100001111110111101101010100001010011101011112111111121212122222122121222122212212221111121112221112222112212212111111111111111111111111", "positions_angstrom": [[0.642, 7.024, 13.53], [6.358, 8.649, 10.272], [1.568, 6.825, 12.17], [6.634, 8.382, 7.339], [5.492, 2.832, 13.536], [3.826, 2.789, 8.654], [4.845, 8.999, 10.723], [9.465, 2.589, 8.107], [0.504, 2.255, 7.643], [8.506, 9.965, 16.438], [0.836, 7.298, 10.783], [0.215, 10.23, 7.6], [7.426, 9.503, 11.145], [9.564, 5.928, 5.919], [4.473, 5.346, 10.654], [0.152, 10.073, 5.965], [0.352, 2.915, 11.51], [6.91, 4.822, 11.37], [8.408, 1.641, 5.67], [4.251, 2.934, 7.114], [5.741, 6.997, 7.341], [2.788, 9.979, 12.346], [5.97, 5.375, 7.262], [7.142, 5.053, 6.198], [6.485, 7.027, 10.276], [5.689, 0.572, 5.932], [8.088, 7.968, 6.796], [10.138, 7.206, 8.23], [10.342, 1.62, 10.686], [1.694, 5.141, 12.182], [5.954, 5.44, 10.155], [8.391, 1.663, 7.305], [3.932, 2.389, 10.186], [6.766, 9.087, 8.781], [2.854, 0.858, 5.978], [1.548, 0.157, 5.306], [4.211, 0.313, 5.262], [1.06, 0.953, 9.823], [10.46, 6.45, 9.672], [5.159, 8.277, 16.893], [5.38, 2.593, 10.936], [7.483, 1.413, 12.35], [2.764, 3.26, 10.886], [4.683, 4.481, 6.815], [9.932, 6.07, 14.077], [2.707, 10.379, 13.936], [7.316, 7.253, 12.772], [9.248, 2.231, 9.655], [3.076, 2.492, 6.053], [5.925, 1.857, 12.291], [0.725, 4.956, 9.749], [6.43, 4.784, 8.698], [8.966, 6.364, 10.268], [9.149, 4.119, 7.71], [7.88, 8.195, 13.957], [2.651, 0.53, 7.588], [3.046, 7.258, 12.435], [9.586, 7.378, 6.696], [9.504, 0.503, 5.271], [8.792, 3.213, 5.271], [6.974, 1.133, 5.081], [3.694, 0.796, 10.281], [6.045, 9.573, 6.426], [4.081, 10.236, 11.433], [5.433, 1.809, 6.969], [8.686, 4.574, 6.216], [8.577, 9.558, 13.415], [8.261, 10.494, 12.109], [1.368, 4.072, 10.996], [1.196, 0.878, 8.222], [9.705, 0.44, 11.559], [10.424, 8.464, 5.799], [8.634, 2.813, 20.29], [1.532, 5.311, 16.71], [1.803, 2.717, 20.123], [8.742, 6.503, 18.621], [10.471, 1.356, 22.022], [3.494, 4.186, 19.75], [5.588, 7.908, 20.121], [8.775, 5.276, 20.125], [5.161, 1.459, 18.307], [10.36, 3.862, 19.755], [10.486, 9.286, 19.597], [7.0, 9.413, 19.74], [6.971, 5.134, 23.411], [3.761, 5.43, 17.816], [5.222, 9.086, 23.775], [5.149, 2.726, 20.061], [5.222, 7.718, 22.305], [2.258, 7.956, 16.452], [3.466, 3.884, 21.825], [6.97, 6.602, 22.016], [10.474, 3.884, 21.828], [10.47, 5.133, 23.414], [3.468, 1.355, 22.02], [8.657, 1.221, 17.683], [5.218, 3.837, 23.776], [1.723, 9.083, 23.777], [6.558, 10.464, 17.82], [10.47, 6.603, 22.021], [5.237, 10.505, 19.918], [1.722, 3.836, 23.788], [1.72, 1.026, 23.838], [8.72, 1.03, 23.836], [1.626, 10.527, 19.984], [8.717, 6.281, 23.834], [6.978, 3.882, 21.828], [5.222, 1.028, 23.83], [5.186, 5.264, 19.966], [5.221, 2.468, 22.304], [6.978, 9.132, 21.822], [1.664, 1.432, 18.435], [1.72, 7.718, 22.302], [1.719, 6.28, 23.835], [8.721, 7.72, 22.303], [1.872, 6.775, 18.213], [10.146, 4.875, 15.076], [9.254, 2.527, 16.29], [10.289, 2.207, 18.609], [1.545, 7.976, 20.098], [10.47, 10.38, 23.408], [3.404, 9.485, 19.752], [0.383, 10.386, 17.767], [7.297, 8.008, 18.043], [3.472, 6.604, 22.02], [6.973, 10.383, 23.407], [10.473, 9.132, 21.821], [8.731, 10.47, 19.444], [6.999, 3.964, 19.704], [8.755, 7.977, 20.144], [1.72, 2.471, 22.311], [8.722, 2.472, 22.309], [3.47, 10.379, 23.407], [8.726, 3.838, 23.786], [3.471, 2.945, 18.049], [1.671, 5.184, 19.533], [3.469, 5.132, 23.412], [6.974, 1.354, 22.017], [5.186, 1.634, 16.241], [5.222, 6.28, 23.838], [8.724, 9.086, 23.778], [5.348, 6.727, 18.497], [3.47, 9.131, 21.82], [3.536, 7.754, 18.765], [1.448, 2.862, 16.644], [4.426, 2.29, 14.874], [6.868, 9.13, 16.645], [3.12, 1.459, 14.099], [4.311, 6.613, 14.831], [9.021, 7.3, 14.786], [3.402, 0.312, 18.169], [1.231, 10.17, 14.463], [9.817, 4.779, 17.903], [7.048, 2.451, 18.28], [9.24, 5.367, 12.811], [7.011, 5.467, 18.213], [3.854, 8.044, 15.647], [8.086, 6.044, 11.717], [10.418, 3.846, 16.47], [5.168, 0.438, 12.428], [3.841, 9.539, 14.752], [6.714, 8.577, 14.973], [10.658, 9.033, 15.908], [2.855, 4.153, 16.732], [10.43, 7.65, 18.046], [4.152, 5.42, 12.977], [3.73, 3.902, 15.213]]}, "notes_on_the_results": {"known_limit": "Where our DFT code holds a lanthanide's 4f shell in the core, it uses pslibrary's PAW files with an added f projector. That projector was set by agreement with VASP, so a repeat in VASP isn't wholly independent. "}, "run_times": ["melt and quench of 2 cells with the learned potential PET-MAD, 64 runs (167 atoms): 2,065 to 4,726 s each on 4 vCPUs (AMD EPYC, Intel Xeon).", "r²SCAN relaxation in our DFT code, 127 runs (167 atoms): 105 to 1,175 s each on 16 vCPUs (AMD EPYC, Intel Xeon).", "HSE06 single point in our DFT code, 4 runs (167 atoms): 451 to 855 s each on 16 vCPUs (AMD EPYC)."]}